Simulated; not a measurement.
{"formula": "In4Sb3Se", "space_group": "I-42m", "property": "plasma frequency and Fermi velocity", "method": {"name": "r²SCAN+rVV10", "program": "The DFT code and BoltzTraP2 26.3.1", "known_error": "In our tests on 28 metals, its plasma frequencies missed the measured ones by 13% in the median and were mostly too high, most of all in the magnets Fe and FeSn, at 1.7 and 2.6 times the measured."}, "notes": ["BoltzTraP2 interpolated the bands from 180 irreducible k-points. The sums over the Fermi surface are at 300 K, without spin–orbit coupling. The plasma frequency is Drude's, unscreened. All electrons are taken to have one mean free path λ, which isn't calculated. Correlations that make electrons heavier are left out."], "structure": {"cell": {"a": 6.535, "c": 12.913}, "sites": [["In", "8i", 0.2453, 0.2453, 0.3772], ["Sb", "2a", 0, 0, 0], ["Sb", "4d", 0, 0.5, 0.25], ["Se", "2b", 0, 0, 0.5]], "relaxed_in": "r²SCAN+rVV10", "starting_structure": "a calculated one from the Alexandria database"}, "values": {"plasma_frequency_eV": 2.88, "rms_fermi_velocity_1e5_m_per_s": 6.55, "resistivity_times_mean_free_path_1e-16_ohm_m2": 39.5, "lowest_plasma_frequency_eV": 2.34, "highest_plasma_frequency_eV": 3.12, "resistivity_times_mean_free_path_along_best_axis_1e-16_ohm_m2": 34.7, "resistivity_times_mean_free_path_along_worst_axis_1e-16_ohm_m2": 54.5}, "ground_state": {"method": "r²SCAN+rVV10", "program": "dft", "energy_above_hull_meV_per_atom": 103, "magnetic_order": "none"}, "notes_on_the_results": {"notes": ["The plasma frequency is 3.12 eV in the ab plane and 2.34 along c, with a root mean square of 2.88. On their own k-mesh, these sums have 0.26 states per eV and atom at the Fermi level.", "The resistivity times λ is 34.7 × 10⁻¹⁶ Ω m² in the ab plane and 54.5 along c, with a harmonic mean of 39.5."]}, "run_times": {"this_property": ["r²SCAN+rVV10 single point with band energies (8 atoms, 200 k-points, bands at 30 k-points): 22 s on 4 vCPUs (AMD EPYC).", "r²SCAN+rVV10 single point with band energies, 4 runs (8 atoms, 200 k-points): from 13 s (bands at 84 k-points) to 38 s (bands at 320 k-points) on 16 vCPUs (AMD EPYC), summing to 1.7 min.", "BoltzTraP2, band interpolation and Boltzmann transport, 3 runs (8 atoms): from 4 s (3 bands, 30 irreducible k-points) to 5 s (4 bands, 180 irreducible k-points) on 4 vCPUs (AMD EPYC), summing to 14 s.", "Together these used 30 vCPU-minutes."]}}